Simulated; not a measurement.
{"formula": "RbK3(TeO3)2", "space_group": "P321", "property": "effective masses", "method": {"name": "r²SCAN without spin–orbit coupling or phonons, as the bare bands' conductivity masses, averaged over each edge's carriers at 300 K", "program": "The DFT code and BoltzTraP2 26.3.1", "known_error": "We have no test on bands as narrow as its holes', whose masses depend strongly on the functional, and whose real carriers often hop as small polarons, while in our tests the electrons' masses of 12 semiconductors were 8% off HSE06's."}, "notes": ["A carrier's mass is the harmonic mean over directions.", "The distance to the next band is the least at one k-point, among the states within 0.1 eV of the edge.", "A density-of-states mass gives the effective density of states at 300 K, and can lie under the conductivity mass where a band isn't parabolic.", "The remaining notes are on the crystal's structure and ground state.", "The gap in r²SCAN is typically 20 to 30% too narrow, by our tests."], "values": {"electron_mass_mₑ": 1.2, "electron_masses_by_direction_mₑ": {"in the ab plane": 0.99, "along c": 1.8}, "electron_density_of_states_mass_mₑ": 1.8, "effective_density_of_conduction_states_at_300_K_per_cm3": 6e+19, "conduction_bottom_at": "K", "distance_to_the_next_conduction_band_eV": 0.84, "hole_mass_mₑ": 6.8, "hole_masses_by_direction_mₑ": {"in the ab plane": 7.5, "along c": 5.6}, "hole_density_of_states_mass_mₑ": 5.4, "effective_density_of_valence_states_at_300_K_per_cm3": 3.1e+20, "valence_top_at": "A", "distance_to_the_next_valence_band_eV": 0.15}, "structure": {"cell": {"a": 6.336, "c": 7.323}, "sites": [["Rb", "1a", 0, 0, 0], ["K", "1b", 0, 0, 0.5], ["K", "2d", "1/3", "2/3", 0.3781], ["Te", "2d", "1/3", "2/3", 0.8424], ["O", "6g", 0.1076, 0.726, 0.7256]], "relaxed_in": "r²SCAN", "starting_structure": "a calculated one from the Open Quantum Materials Database"}, "ground_state": {"method": "r²SCAN", "program": "dft", "energy_above_hull_meV_per_atom": 13, "magnetic_order": "none"}, "run_times": {"this_property": ["r²SCAN single point with band energies (12 atoms, 4×4×4 k-mesh, bands at 38 k-points): 26 s on 4 vCPUs (Intel Xeon).", "r²SCAN single point with band energies, 4 runs (12 atoms, 4×4×4 k-mesh): from 7 s (bands at 189 k-points) to 40 s (bands at 320 k-points) on 16 vCPUs, summing to 70 s.", "BoltzTraP2, band interpolation and Boltzmann transport (12 atoms, 5 bands, 329 irreducible k-points): 4 s on 4 vCPUs (Intel Xeon).", "Together these used 21 vCPU-minutes."]}}